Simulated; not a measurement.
{"formula": "Sr3Pa2MgP6", "space_group": "C2/m", "property": "spin–orbit splittings at the band edges", "method": {"name": "r²SCAN with spin–orbit coupling", "program": "dft", "known_error": "In our tests on 11 semiconductors with no atom heavier than tellurium, r²SCAN's split-off energies were typically 5% under the measured ones (in Carrier and Wei, arXiv:cond-mat/0403409), while its gaps are usually too narrow, and its spin splittings have had only one test against measurement (Sakano et al., arXiv:1205.3005)."}, "notes": ["The bands, and so the gap, were made self-consistent with spin–orbit coupling, with no atom moved.", "The crystal has an inversion, which with time reversal keeps every level twofold, so no band's spins are split.", "Coordinates of k are in the reciprocal axes of the conventional cell.", "The remaining notes are on the crystal's structure and ground state.", "Few compounds of Pa have been made, so a missing competing phase is likelier than usual.", "The gap in r²SCAN+rVV10 is typically 20 to 30% too narrow, by our tests."], "structure": {"cell": {"a": 7.113, "b": 12.317, "c": 7.289, "beta": 108.88}, "sites": [["Sr", "2a", 0, 0, 0], ["Sr", "4g", 0, 0.3368, 0], ["Pa", "4h", 0, 0.1674, 0.5], ["Mg", "2d", 0, 0.5, 0.5], ["P", "4i", 0.2285, 0, 0.7147], ["P", "8j", 0.2437, 0.3282, 0.7155]], "relaxed_in": "r²SCAN+rVV10", "starting_structure": "a calculated one from the Alexandria database"}, "values": {"r²SCAN_gap_without_the_coupling_eV": 1.2, "r²SCAN_gap_with_the_coupling_eV": 1.17, "valence_top_at": "zone-boundary point k = (0.5, 0.5, 0)", "conduction_bottom_at": "zone-boundary point k = (0, 1, 0)", "valence_spin_splitting_meV": 0, "valence_spin_splitting_coefficient_α_eV_Å": 0, "conduction_spin_splitting_meV": 0, "conduction_spin_splitting_coefficient_α_eV_Å": 0}, "ground_state": {"method": "r²SCAN+rVV10", "program": "dft", "energy_above_hull_meV_per_atom": 46, "magnetic_order": "none"}, "notes_on_the_results": {"notes": ["Without the coupling, neither edge is a threefold level that lies clear of the other bands, so no split-off energy is given."]}, "run_times": {"this_property": ["r²SCAN single point, 2 runs (12 atoms): 13 s (32 k-points) and 29 s (135 k-points) on 4 vCPUs (Intel Xeon).", "r²SCAN single point with band energies (12 atoms, 32 k-points, bands at 80 k-points): 15 s on 16 vCPUs (Intel Xeon).", "r²SCAN single point with band energies, 2 runs (12 atoms, 32 k-points): 19 s (bands at 17 k-points) and 23 s (bands at 41 k-points) on 4 vCPUs (Intel Xeon).", "r²SCAN+SOC single point with band energies (12 atoms, 32 k-points, with a search for the band edges over many further k-points): 22 s on 16 vCPUs (Intel Xeon).", "Together these used 15 vCPU-minutes."]}}